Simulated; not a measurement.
{"stack_from_the_bottom_up": "Rh(111) | IrAl(110)", "subject": "The electrical resistance and the adhesion of a clean, sharp join of two conductors, as at the floor of a via in a chip's wiring.", "series": ["Sharp joins with Rh(111) (what changes is the other conductor, and with it the match of the lattices)", "Sharp joins with IrAl(110) (what changes is the other conductor, and with it the match of the lattices)"], "method": {"structure": "Plane-wave PAW r²SCAN in our DFT code, at 0 K, with a smooth cutoff centred on 570 eV and no spin–orbit coupling. The slab has 100 atoms and 63 Å², with vacuum beyond it and a dipole correction. Its crystals share one plane lattice, at which each bulk was relaxed along the normal. Each lead's outer planes keep that bulk's spacing, and the upper ones move as one block. The rest was relaxed with 14 k-points in the plane and 0.2 eV of Gaussian smearing, without spin.", "search": "The learned potentials PET-MAD-XS and PET-MAD proposed forms, in 360 relaxations and short anneals. Those varied each crystal's translation and twin, and the number of each lead's atoms at its face (by whole formula units), which come from or go to its bulk. 2 of 2 independent searches ended within 0.01 J/m² of PET-MAD's lowest. r²SCAN relaxed 2 forms, and the lowest that kept both leads' crystals whole is given. The faces, their terminations and orientation, and the repeat were chosen, and not searched. The interfaces were kept sharp, so mixing and reaction weren't tried.", "resistance": "Landauer transmission at zero bias between two semi-infinite perfect crystals, from plane-wave PAW DFT in our DFT code, in r²SCAN, PBEsol, LAK (the meta-GGA of Lebeda, Aschebrock and Kümmel) and PBEsol+SOC (with spin–orbit coupling), all on one structure. The junction's potential comes from a slab of 200 atoms, with about 15 Å or more of each crystal, k-points that span 38 Å or more, a Gaussian smearing of 0.1 eV and no search for lower electronic states. Each crystal's potential comes from a bulk run of its own. The plane waves fade out smoothly around 570 eV in r²SCAN, 360 eV in PBEsol, 570 eV in LAK and 360 eV in PBEsol+SOC. The conductance per area, G, is averaged over the electrons' energies at 300 K, with the atoms at rest, and is summed over 841 inequivalent k-points in r²SCAN, which the program refined. With G₁ and G₂ the perfect crystals' ballistic conductances, the specific resistance is 1/G − (1/G₁ + 1/G₂)/2, a formula that takes the arriving electrons' directions to be randomised. 1 fΩ m² is 10⁻¹⁵ Ω m².", "adhesion": "The work of adhesion parts two materials. A bare lead is left with a perfect, pure face, for which any atoms come from or go to its bulk. Each half keeps the stack's plane lattice, and was shaken and relaxed by r²SCAN, with no search for reconstructions. The energies are single points with 28 k-points and 0.15 eV of smearing, extrapolated to none, each with a search for lower electronic states, which tries other magnetic orders in r²SCAN only. PBEsol and RPBE use r²SCAN's structures, scaled evenly to their own mean volume of the two leads."}, "checks_and_errors": {"resistance": "This method missed its lab check. On sharp joins of 27 pairs of elemental metals, the main method differed from the resistances measured in cold, mostly sputtered multilayers by a factor of 1.8 on average, with 16 too high, and several off by over threefold. A magnet counted by a quarter of the sum of its two spins' resistances. Without the 4 pairs that mix most in those samples the mean factor was 1.6. Where two pairs' measurements differ by over 75%, it ordered them rightly 83% of the time. Through a layer of h-BN it was many orders of magnitude under the one measurement, whose transferred sheet may not have been in clean contact. We found no usable measurement for a conducting liner, a residue or a compound's join. As a second code, SIESTA with TBtrans repeated 88 of our smaller junctions in PBEsol, on the same structures and by the same formula. Of those, 53 had a liner or residue, and 81 were drawn at random. It gave no result on 2 more. It hadn't finished 2 more. Our DFT code's whole resistance differed from SIESTA's by a median 1.9%, and by at most 17%.", "adhesion": "Works of adhesion missed our lab check, on 12 similar pairs, nearly all with Cu. Clean cells at 0 K differed from the measurements, most of which were made hot, by 99% of their size on average (10 too high).", "our_tests_of_these_stacks": "In 12 stacks, longer leads with refined k-points moved the resistance by under 4%, but by 9% through graphene. In eight, denser k-points moved the work by under 1%. Relaxing 4 Å more of each lead moved the work by up to 3%, and the resistance by up to 4% in six joins and by 5, 9 and 21% through three crystalline films. In 12 joins drawn at random, a search of twice the effort from another seed found a form over 0.01 J/m² lower once, by 0.02 J/m². Another orientation can change both values far more. ", "limits": "A real join is often rough, mixed or contaminated. A small repeat has no widely spaced misfit dislocations, and fixes the crystals' orientation and strain."}, "layers_in_r²SCAN": {"lower Rh": {"crystal": "fcc", "surface_cells": 10, "principal_strains_in_the_plane_percent": [2.7, -2.0], "strain_along_the_normal_percent": -0.2}, "upper IrAl": {"crystal": "CsCl type", "surface_cells": 5, "principal_strains_in_the_plane_percent": [2.0, -2.6], "strain_along_the_normal_percent": 0.2, "least_angle_between_its_closest_rows_and_those_of_the_crystal_below_deg": 0}, "atoms_added_to_the_lower_and_the_upper_lead's_perfect_face": [0, 0]}, "resistance": {"by_method": {"r²SCAN": {"specific_resistance_fOhm_m2": 4.7, "conductance_per_fOhm_m2": 0.1534, "perfect_crystal's_ballistic_conductance_per_fOhm_m2": {"lower Rh": 2.21, "upper IrAl": 0.314}, "percent_of_channels_reflected": {"lower Rh": 93.1, "upper IrAl": 51.1}, "percent_that_must_reflect_for_want_of_a_channel_at_the_same_wavevector_of_this_cell": {"lower Rh": 86.0, "upper IrAl": 0.0}, "program's_estimate_of_the_k_sum's_error_in_the_conductance_percent": 0.9}, "PBEsol": {"specific_resistance_fOhm_m2": 4.27, "conductance_per_fOhm_m2": 0.1661, "perfect_crystal's_ballistic_conductance_per_fOhm_m2": {"lower Rh": 2.19, "upper IrAl": 0.328}, "percent_of_channels_reflected": {"lower Rh": 92.4, "upper IrAl": 49.4}, "percent_that_must_reflect_for_want_of_a_channel_at_the_same_wavevector_of_this_cell": {"lower Rh": 85.0, "upper IrAl": 0.0}, "program's_estimate_of_the_k_sum's_error_in_the_conductance_percent": 0.9}, "LAK": {"specific_resistance_fOhm_m2": 5.61, "conductance_per_fOhm_m2": 0.1319, "perfect_crystal's_ballistic_conductance_per_fOhm_m2": {"lower Rh": 2.23, "upper IrAl": 0.286}, "percent_of_channels_reflected": {"lower Rh": 94.1, "upper IrAl": 53.9}, "percent_that_must_reflect_for_want_of_a_channel_at_the_same_wavevector_of_this_cell": {"lower Rh": 87.0, "upper IrAl": 0.0}, "program's_estimate_of_the_k_sum's_error_in_the_conductance_percent": 0.9}, "PBEsol+SOC": {"specific_resistance_fOhm_m2": 4.83, "conductance_per_fOhm_m2": 0.1496, "perfect_crystal's_ballistic_conductance_per_fOhm_m2": {"lower Rh": 2.14, "upper IrAl": 0.308}, "percent_of_channels_reflected": {"lower Rh": 93.0, "upper IrAl": 51.5}, "percent_that_must_reflect_for_want_of_a_channel_at_the_same_wavevector_of_this_cell": {"lower Rh": 86.0, "upper IrAl": 0.0}, "program's_estimate_of_the_k_sum's_error_in_the_conductance_percent": 0.9}}, "range_across_methods_as_percent_of_their_mean": 27.6, "what_it_adds_to_a_via_of_10_by_10_nm_in_r²SCAN_ohm": 47.0, "specific_resistance_if_the_join_scattered_every_electron_at_random_from_r²SCAN's_leads_fOhm_m2": 1.82}, "adhesion": {"lower Rh | upper IrAl": {"work_of_adhesion_J_m2": {"r²SCAN": 3.99, "PBEsol": 4.27, "RPBE": 3.29}, "work_functions_of_the_parted_faces_in_r²SCAN_eV": {"lower half": 5.13, "upper half": 5.1}}}, "with_copper_for_comparison": {"Cu(111) | Rh(111)": {"specific_resistance_fOhm_m2": {"r²SCAN": 0.422, "PBEsol": 0.427, "LAK": 0.418}, "work_of_adhesion_J_m2": {"r²SCAN": 3.27, "PBEsol": 3.48, "RPBE": 2.46}}, "Cu(111) | IrAl(110)": {"specific_resistance_fOhm_m2": {"r²SCAN": 5.2, "PBEsol": 4.75, "LAK": 6.27, "PBEsol+SOC": 5.09}, "work_of_adhesion_J_m2": {"r²SCAN": 3.13, "PBEsol": 3.31, "RPBE": 2.43}}}, "bonds_and_charges_in_r²SCAN": {"lower Rh | upper IrAl": {"spacing_of_the_two_first_layers_A": 2.22, "their_ranges_of_heights_A": [0.27, 0.2], "pairs_of_the_two_materials": {"Rh-Al": {"shortest_A": 2.51, "within_3.16_A": {"per_nm2": 25.4, "mean_A": 2.72}}, "Rh-Ir": {"shortest_A": 2.66, "within_3.4_A": {"per_nm2": 25.4, "mean_A": 2.83}}}, "atoms_at_the_interface": {"lower Rh": {"Rh": {"atoms": 10, "mean_bader_charge_e": -0.26, "mean_hirshfeld_moment_muB": -0.01}}, "upper IrAl": {"Ir": {"atoms": 5, "mean_bader_charge_e": -1.93, "mean_hirshfeld_moment_muB": 0.0}, "Al": {"atoms": 5, "mean_bader_charge_e": 2.25, "mean_hirshfeld_moment_muB": 0.0}}}}, "the leads' deeper relaxed planes": {"lower Rh": {"Rh": {"atoms": 20, "mean_bader_charge_e": 0.0, "mean_hirshfeld_moment_muB": -0.06}}, "upper IrAl": {"Ir": {"atoms": 10, "mean_bader_charge_e": -2.22, "mean_hirshfeld_moment_muB": 0.0}, "Al": {"atoms": 10, "mean_bader_charge_e": 2.33, "mean_hirshfeld_moment_muB": 0.0}}}, "net_bader_charge_e_per_nm2": {"lower Rh": -4.1, "upper IrAl": 4.1}}, "notes": ["r²SCAN found moments of up to 0.4 μB in the stack and 0.5 μB in the lower half, counting the slab's far faces. The other methods' single points lost them, so those moments may be an artefact of r²SCAN."], "structure": {"about": "The relaxed slab. Its first 20 atoms and its next 20 are perfect crystal, which the lower and the upper lead continue.", "cell_A": [[5.2801, 0.0, 0.0], [-1.5361, 11.9294, 0.0], [0.0, 0.0, 33.0]], "atoms_A": [["Rh", -0.021, 3.271, 8.69], ["Rh", 3.896, 5.657, 8.69], ["Rh", 2.532, 8.042, 8.69], ["Rh", 1.169, 10.428, 8.69], ["Rh", 1.342, 0.885, 8.69], ["Rh", 2.619, 3.271, 8.69], ["Rh", 1.256, 5.657, 8.69], ["Rh", -0.108, 8.042, 8.69], ["Rh", 3.809, 10.428, 8.69], ["Rh", 3.982, 0.885, 8.69], ["Rh", 3.933, 4.088, 6.5], ["Rh", 2.57, 6.474, 6.5], ["Rh", 1.207, 8.86, 6.5], ["Rh", -0.156, 11.246, 6.5], ["Rh", 0.017, 1.702, 6.5], ["Rh", 1.293, 4.088, 6.5], ["Rh", -0.07, 6.474, 6.5], ["Rh", 3.847, 8.86, 6.5], ["Rh", 2.484, 11.246, 6.5], ["Rh", 2.657, 1.702, 6.5], ["Ir", 2.718, 10.379, 23.83], ["Ir", 0.913, 7.993, 23.83], ["Ir", 4.388, 5.607, 23.83], ["Ir", 2.583, 3.221, 23.83], ["Ir", 0.778, 0.836, 23.83], ["Al", 3.553, 7.993, 23.83], ["Al", 1.748, 5.607, 23.83], ["Al", -0.057, 3.221, 23.83], ["Al", 3.418, 0.836, 23.83], ["Al", 0.077, 10.379, 23.83], ["Ir", -0.825, 9.186, 25.951], ["Ir", 2.65, 6.8, 25.951], ["Ir", 0.846, 4.414, 25.951], ["Ir", 4.321, 2.029, 25.951], ["Ir", 0.98, 11.572, 25.951], ["Al", 0.01, 6.8, 25.951], ["Al", 3.486, 4.414, 25.951], ["Al", 1.681, 2.029, 25.951], ["Al", 3.62, 11.572, 25.951], ["Al", 1.815, 9.186, 25.951], ["Rh", 3.949, 0.784, 15.237], ["Rh", 2.579, 3.229, 15.462], ["Rh", 1.256, 5.648, 15.224], ["Rh", -0.114, 8.049, 15.188], ["Rh", 3.762, 10.338, 15.19], ["Rh", 1.305, 0.77, 15.301], ["Rh", -0.049, 3.197, 15.23], ["Rh", 3.879, 5.684, 15.309], ["Rh", 2.517, 8.008, 15.191], ["Rh", 1.141, 10.376, 15.188], ["Rh", 2.622, 1.644, 13.081], ["Rh", 1.274, 4.015, 13.096], ["Rh", -0.086, 6.402, 13.049], ["Rh", 3.818, 8.776, 12.993], ["Rh", 2.44, 11.176, 13.028], ["Rh", -0.018, 1.629, 13.083], ["Rh", 3.912, 4.021, 13.097], ["Rh", 2.548, 6.395, 13.029], ["Rh", 1.187, 8.791, 13.011], ["Rh", -0.203, 11.174, 13.016], ["Rh", 1.297, 2.456, 10.882], ["Rh", -0.059, 4.826, 10.859], ["Rh", 3.87, 7.211, 10.844], ["Rh", 2.493, 9.609, 10.835], ["Rh", 2.652, 0.074, 10.847], ["Rh", 3.93, 2.453, 10.865], ["Rh", 2.587, 4.827, 10.874], ["Rh", 1.226, 7.212, 10.836], ["Rh", -0.145, 9.609, 10.834], ["Rh", 0.013, 0.076, 10.86], ["Ir", 4.259, 2.061, 17.557], ["Ir", 0.973, 11.617, 17.53], ["Ir", -0.817, 9.19, 17.526], ["Ir", 2.661, 6.764, 17.541], ["Ir", 0.888, 4.388, 17.558], ["Al", 3.62, 11.599, 17.376], ["Al", 1.819, 9.186, 17.374], ["Al", 0.015, 6.774, 17.361], ["Al", 3.539, 4.427, 17.45], ["Al", 1.617, 2.019, 17.453], ["Ir", 0.766, 0.837, 19.631], ["Ir", 2.718, 10.384, 19.602], ["Ir", 0.913, 7.989, 19.602], ["Ir", 4.397, 5.607, 19.631], ["Ir", 2.58, 3.222, 19.66], ["Al", 0.081, 10.377, 19.555], ["Al", 3.554, 7.998, 19.556], ["Al", 1.751, 5.613, 19.599], ["Al", -0.06, 3.222, 19.609], ["Al", 3.411, 0.831, 19.599], ["Ir", 0.972, 11.569, 21.715], ["Ir", -0.825, 9.187, 21.708], ["Ir", 2.658, 6.804, 21.715], ["Ir", 0.846, 4.418, 21.728], ["Ir", 4.318, 2.025, 21.728], ["Al", 1.815, 9.186, 21.704], ["Al", 0.018, 6.808, 21.719], ["Al", 3.49, 4.418, 21.731], ["Al", 1.675, 2.026, 21.732], ["Al", 3.611, 11.565, 21.72]]}, "run_times": ["r²SCAN relaxation of a bulk crystal, in our DFT code (1 atoms): 7 s on 8 vCPUs (AMD EPYC).", "r²SCAN relaxation of a bulk crystal, in our DFT code (2 atoms): 9 s on 16 vCPUs (AMD EPYC).", "r²SCAN relaxation of the bulk crystals on their common plane lattice, in our DFT code (1 atoms): 91 s on 16 vCPUs (Intel Xeon).", "search for the stack's forms with the learned potentials PET-MAD-XS and PET-MAD, 2 runs (100 atoms): 420 to 564 s each on 16 vCPUs (AMD EPYC, Intel Xeon).", "r²SCAN relaxation of the stack, in our DFT code, 2 runs (100 atoms): 474 to 536 s each on 16 vCPUs (Intel Xeon 6975P-C).", "r²SCAN single point, in our DFT code, 4 runs (50 to 100 atoms): 862 to 11,688 s each on 16 vCPUs (AMD EPYC, Intel Xeon).", "r²SCAN relaxation of one of the parted halves, in our DFT code, 3 runs (50 atoms): 103 to 434 s each on 16 vCPUs (AMD EPYC, Intel Xeon).", "PBEsol relaxation of a bulk crystal, in our DFT code, 2 runs (1 to 2 atoms): 8 to 21 s each on 16 vCPUs (AMD EPYC, Intel Xeon).", "PBEsol single point, in our DFT code, 2 runs (50 atoms): 372 to 631 s each on 16 vCPUs (Intel Xeon, Intel Xeon 6975P-C).", "RPBE relaxation of a bulk crystal, in our DFT code, 2 runs (1 to 2 atoms): 7 to 15 s each on 16 vCPUs (AMD EPYC).", "RPBE single point, in our DFT code, 2 runs (50 atoms): 307 to 506 s each on 16 vCPUs (AMD EPYC, Intel Xeon 6975P-C).", "PBEsol single point, in our DFT code (100 atoms): 27 s on one H100.", "RPBE single point, in our DFT code (100 atoms): 33 s on one H100.", "r²SCAN transmission in our DFT code, 2 runs (200 atoms): 109 to 533 s each on one H100.", "PBEsol transmission in our DFT code, 2 runs (200 atoms): 77 to 475 s each on one H100.", "LAK transmission in our DFT code, 2 runs (200 atoms): 106 to 644 s each on one H100.", "PBEsol+SOC transmission in our DFT code, 2 runs (200 atoms): 396 to 2,763 s each on one H100."]}